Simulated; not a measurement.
{"formula": "Sr2Zn4In3Ga", "space_group": "P-4m2", "property": "Bader charges", "method": {"name": "r²SCAN, with Bader's analysis of the density", "program": "our DFT code", "known_error": "In our tests on over 100 crystals, our DFT code's and VASP's mean charges of an element differed by 0.01 e in the median, and by about 0.3 e at most, in perchlorates, where our DFT code's match a calculation with all the electrons."}, "notes": ["Sites are numbered by element in the order of the structure's list, and are given only where an element's atoms differ by 0.05 e or more.", "A Bader charge is not an oxidation state: in a salt it's usually smaller, and in an alloy it also counts how the atoms share the space.", "Our own script averages the atoms' charges, and gives any maximum of the density on a bond between two like atoms of a non-metal or metalloid to those atoms.", "Electrons between the atoms, as in an electride, count as an atom's unless the density has a maximum there."], "values": {"mean_charges_e": {"Sr": 1.38, "Zn": -0.32, "In": -0.38, "Ga": -0.35}, "charges_of_unlike_sites_e": {"Zn1": -0.22, "Zn2": -0.22, "Zn3": -0.41, "In1": -0.19, "In2": -0.47}, "mean_basin_volumes_Å3": {"Sr": 20.4, "Zn": 20.9, "In": 27.6, "Ga": 23.5}}, "structure": {"cell": {"a": 4.508, "c": 11.353}, "sites": [["Sr", "2g", 0, 0.5, 0.2527], ["Zn", "1a", 0, 0, 0], ["Zn", "1b", 0.5, 0.5, 0], ["Zn", "2g", 0, 0.5, 0.6313], ["In", "1c", 0.5, 0.5, 0.5], ["In", "2g", 0, 0.5, 0.8662], ["Ga", "1d", 0, 0, 0.5]], "relaxed_in": "r²SCAN", "starting_structure": "a calculated one from the Alexandria database"}, "ground_state": {"method": "r²SCAN", "program": "our DFT code", "energy_above_hull_meV_per_atom": 67, "magnetic_order": "none"}, "run_times": {"this_property": ["Our DFT code, r²SCAN single point with Bader charges (10 atoms, 384 k-points): 30 s on 4 vCPUs (AMD EPYC)."]}}